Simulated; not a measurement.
{"formula": "Co2B", "space_group": "Pnma", "property": "surface energy and work function", "of": {"face": "(2 1 0)", "termination": "B, with Co at 0.10 Å beneath it as cut"}, "method": {"name": "r²SCAN on a slab", "program": "dft", "known_error": "In our r²SCAN tests on four faces of Fe and Ni, work functions were 0.25 to 1.0 eV too low, and Fe's mean surface energy matched measurement; other magnets' are untested."}, "notes": ["The slab was started in the crystal's magnetic order, and no other was tried at the face.", "The surface stress is rough: in our test on one face of a metal, it went from 0.8 to 1.9 N/m with the mesh and the thickness.", "The moments are sizes, for each element's outermost atoms, however deep those lie. Each is within a sphere whose radius is about 0.4 of its atom's shortest bond, so a change in that bond at the face changes the value by that alone.", "The cut breaks 39.0 Co–Co (2.39 to 2.75 Å) and 31.2 Co–B (2.05 to 2.40 Å) bonds per nm², for the two new faces together.", "The slab is bare and stoichiometric. A learned potential (PET-OMat) chose its cut and starting positions, from which r²SCAN relaxed it. A reconstruction may have been missed, and no other thickness was tried.", "The remaining notes are on the crystal's structure and ground state.", "r²SCAN puts the magnetic metals Cr, Fe and Co too low in energy beside many of their compounds, so one that has been made can seem unstable, most of all where that element is among its competing phases.", "r²SCAN can give a metal moments that are too large, or that the real one lacks, and can choose the wrong order."], "caution": "The crystal's structure or ground state is in some doubt; see the notes after the results.", "structure": {"cell": {"a": 5.15, "b": 3.302, "c": 6.127}, "sites": [["Co", "4c", 0.02, 0.25, 0.1723], ["Co", "4c", 0.1489, 0.25, 0.5659], ["B", "4c", 0.2534, 0.25, 0.8847]], "relaxed_in": "r²SCAN", "starting_structure": "a calculated one from the Alexandria database", "slab": {"atoms": 72, "thickness_A": 12.2, "surface_cell": {"a": 6.13, "b": 8.37, "gamma": 90.0}}}, "values": {"surface_energy_J_per_m2": 2.32, "work_function_eV": 5.04, "tensile_surface_stress_averaged_over_directions_N_per_m": 3.3, "outer_atoms_move_out_from_slab_middle_A": {"B": -0.17}, "moment_within_spheres_of_topmost_atoms_μB": {"Co": 1.81}, "their_moment_within_spheres_in_the_crystal_μB": {"Co": 1.44}}, "ground_state": {"method": "r²SCAN", "program": "dft", "energy_above_hull_meV_per_atom": 104, "magnetic_order": "ferromagnetic"}, "notes_on_the_results": {"notes": ["The remaining notes are on the crystal's structure and ground state.", "Another structure of this formula, a measured one (COD 1511063) in space group I4/mcm, lies 95 meV per atom below the crystal."]}, "run_times": {"this_property": ["The learned potential PET-OMat, first guess at the structure, which DFT may not use (12 atoms): 16 s on 4 vCPUs (Intel Xeon).", "The learned potential PET-OMat, screening and relaxations of candidate slabs, 3 runs (at most 96 atoms): from 60 s (1 face) to 2.1 min (13 faces) on 16 vCPUs, summing to 4.3 min.", "r²SCAN relaxation in a fixed cell, 4 runs (spin-polarised, cell with vacuum): from 70 s (24 atoms, 77 k-points, 6 steps) to 12 min (48 atoms, 36 k-points, 7 steps) on 16 vCPUs (Intel Xeon), summing to 22 min.", "r²SCAN single point, 8 runs (spin-polarised): from 34 s (12 atoms, 2,057 k-points) to 5.2 min (72 atoms, 63 k-points, cell with vacuum) on 16 vCPUs, summing to 17 min.", "Together these used 12 vCPU-hours.", "These runs were for 4 cuts of its faces together."]}}